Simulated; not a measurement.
{"material": "amorphous Si₅₇Al₃₂B₁₁ oxide", "family": "silicate glasses and oxynitrides", "design": {"base": "Si", "second": "Al", "second_percent": 32, "third": "B", "third_percent": 11, "fourth": null, "fourth_percent": 0, "nitrogen": 0}, "nominal_atomic_percent": {"Al": 11.49, "B": 3.95, "O": 64.09, "Si": 20.47}, "method": "One cell of this glass, which learned potentials quenched from the melt and DFT then relaxed. One cell's values scatter about the glass's. Springs kept the hot anions from pairing. So fast a quench leaves more disorder than a real glass has, and the composition may really crystallise or unmix. VASP then calculated the cells in r²SCAN+rVV10 at one k-point, without spin. A cell counts as relaxed if no force is over 0.15 eV/Å. A learned potential proposes how the ions follow a strain or a field, and directions in which it slides are pinned. That can leave one cell's modulus a fifth too high. The moduli are Voigt's averages, an upper bound. Neighbours are counted within 1.32 times the cation's usual distance to its three nearest anions, and their means are over the cations. The mean bond length averages each kind of bond's median. The formation energy is from the elements' crystals and molecules, whose runs had their own cutoff and k-meshes, with no correction. The electrons' responses are plain r²SCAN's. The spectrum is of independent electrons on a finer mesh, with the empty bands raised by HSE06's shift. Tauc's line is fitted where α is 30,000 to 200,000 per cm, and no gap is given where it ends well below the cells' lowest transitions. The index is at 633 nm, from ε∞ in a finite field, with that spectrum's dispersion.", "check_against_measurements": {"summary": "Against measurements on dense films and bulk glasses of oxides and oxynitrides, this method's mean error, and its root-mean-square error in a change, were: density 1% low and 5% (45 cases); Young's modulus 18% low and 21% (29 cases); index 1% high and 3% (34 cases); dielectric constant κ 3% low and 37% (76 cases); Tauc gap 13% low and 23% (31 cases, and 1 with no value). Over amorphous materials of all sorts, they were 1% high and 2% for 50 bond lengths, and 1% high and 13% for 53 coordination numbers. No formation energy or thermal conductivity was compared.", "properties": {"density": {"bar": "met", "least_change_taken_as_resolved": "12%"}, "Young's modulus": {"bar": "missed, with an error in a change of 21% (23% among films), against a bar of 11% and 64% for predicting no change", "least_change_taken_as_resolved": "26%"}, "refractive index": {"bar": "missed, with an error in a change of 4.1% among films, against a bar of 3.5% and 19% for predicting no change", "least_change_taken_as_resolved": "7%"}, "dielectric constant κ": {"bar": "missed, with an error in a change of 37% (45% among films), against a bar of 15% and 90% for predicting no change", "least_change_taken_as_resolved": "57%"}, "Tauc gap": {"bar": "missed, with an error in a change of 23%, against a bar of 9% and 39% for predicting no change", "least_change_taken_as_resolved": "26%"}, "mean bond length": {"bar": "missed, with an error in a change of 2.7% among films, against a bar of 2% and 22% for predicting no change", "least_change_taken_as_resolved": "4%"}, "mean coordination number": {"bar": "missed, with an error in a change of 13% (15% among films), against a bar of 10% and 69% for predicting no change", "least_change_taken_as_resolved": "17%"}}}, "atoms_in_the_cell": {"Al": 12, "B": 4, "O": 66, "Si": 21}, "density_g_per_cm3": 2.439, "youngs_modulus_gpa": 66.65, "mean_coordination": 4.0, "mean_bond_length_angstrom": 1.663, "formation_energy_ev_per_atom": -2.943, "static_dielectric_constant": 4.963, "refractive_index": 1.525, "tauc_gap_ev": 6.664, "bulk_modulus_gpa": 47.297, "shear_modulus_gpa": 26.341, "electronic_dielectric_constant": 2.299, "hse06_gap_between_levels_at_gamma_ev": 5.672, "failures": [], "structure_from_the_learned_potential": {"cubic_cell_side_angstrom": 11.139, "positions_angstrom": {"Al": [[4.154, 8.066, 10.21], [0.212, 5.526, 3.687], [10.134, 2.347, 11.1], [7.091, 7.094, 5.473], [1.755, 8.13, 7.794], [8.326, 2.289, 1.967], [5.567, 4.41, 5.67], [9.933, 7.977, 9.556], [3.305, 8.772, 1.681], [4.492, 9.615, 8.172], [2.371, 3.062, 10.919], [5.854, 5.518, 11.137]], "B": [[5.245, 8.231, 3.528], [3.349, 2.412, 8.636], [5.45, 9.514, 5.615], [1.102, 10.716, 7.417]], "O": [[3.5, 3.708, 3.068], [3.17, 4.404, 0.516], [1.294, 9.446, 2.311], [1.621, 0.275, 6.35], [4.871, 8.753, 0.621], [8.924, 10.453, 5.932], [4.164, 5.418, 5.552], [5.732, 8.287, 4.855], [0.065, 4.541, 8.749], [2.577, 7.339, 6.533], [9.951, 9.474, 1.76], [1.005, 0.216, 8.65], [3.422, 1.979, 7.384], [6.319, 10.545, 5.426], [8.566, 3.437, 5.82], [8.155, 0.583, 1.791], [8.585, 7.87, 5.234], [4.52, 1.28, 2.912], [2.99, 1.845, 0.796], [5.575, 8.469, 9.115], [1.555, 5.694, 10.524], [6.491, 4.309, 10.132], [7.09, 9.905, 7.759], [5.365, 2.958, 4.74], [7.446, 9.373, 1.006], [6.151, 7.726, 2.648], [8.334, 7.974, 9.012], [7.485, 1.31, 6.923], [4.258, 6.294, 10.516], [6.78, 6.95, 0.202], [10.08, 2.237, 1.787], [6.645, 7.266, 7.119], [0.987, 2.772, 6.775], [4.449, 9.537, 6.472], [8.459, 2.956, 0.104], [10.623, 9.217, 4.252], [10.119, 6.442, 10.441], [1.119, 1.15, 2.481], [6.282, 3.75, 7.109], [2.611, 7.891, 0.26], [0.104, 7.087, 2.751], [7.033, 5.366, 4.907], [8.146, 9.797, 3.544], [0.958, 11.051, 0.136], [2.832, 2.019, 4.855], [0.681, 2.94, 0.368], [6.746, 1.667, 9.712], [5.477, 4.848, 1.59], [2.305, 4.954, 7.327], [1.502, 5.595, 4.859], [0.423, 7.228, 8.631], [2.169, 3.084, 9.104], [5.27, 0.686, 0.395], [3.138, 10.64, 1.54], [7.942, 3.395, 3.211], [10.51, 9.539, 9.876], [9.692, 5.18, 4.175], [4.734, 11.074, 9.022], [3.174, 6.212, 1.94], [0.793, 9.442, 7.265], [8.387, 3.218, 8.536], [0.687, 3.972, 2.841], [3.102, 8.729, 8.885], [10.14, 1.05, 10.034], [4.026, 8.682, 3.256], [4.213, 2.325, 9.665]], "Si": [[1.267, 3.905, 7.88], [0.49, 2.634, 2.064], [4.1, 2.48, 3.948], [8.452, 10.156, 2.006], [7.481, 3.108, 9.88], [3.945, 4.745, 1.967], [9.09, 9.309, 4.78], [8.378, 4.337, 4.464], [6.373, 8.191, 1.091], [5.293, 1.072, 9.948], [0.036, 10.964, 9.916], [11.002, 8.663, 2.77], [4.072, 0.887, 1.43], [7.482, 10.904, 6.532], [2.818, 6.195, 0.283], [2.649, 5.862, 5.948], [1.475, 10.946, 1.626], [0.242, 5.934, 9.627], [7.005, 8.326, 8.261], [7.662, 2.93, 7.074], [2.189, 1.759, 6.289]]}}, "structure_relaxed_by_dft": {"cubic_cell_side_angstrom": 11.107, "positions_angstrom": {"Al": [[4.113, 8.053, 10.183], [0.23, 5.51, 3.658], [10.117, 2.359, 11.056], [7.073, 7.075, 5.465], [1.719, 8.11, 7.781], [8.311, 2.304, 1.949], [5.566, 4.412, 5.679], [9.906, 7.948, 9.532], [3.26, 8.731, 1.699], [4.454, 9.589, 8.137], [2.415, 3.019, 10.876], [5.829, 5.512, 11.082]], "B": [[5.232, 8.193, 3.52], [3.317, 2.397, 8.607], [5.425, 9.502, 5.586], [1.076, 10.672, 7.378]], "O": [[3.529, 3.694, 3.074], [3.159, 4.392, 0.516], [1.31, 9.403, 2.289], [1.613, 0.257, 6.312], [4.839, 8.723, 0.625], [8.905, 10.432, 5.918], [4.164, 5.413, 5.551], [5.733, 8.264, 4.844], [0.035, 4.511, 8.723], [2.568, 7.331, 6.531], [9.934, 9.456, 1.743], [1.006, 0.208, 8.614], [3.408, 1.959, 7.359], [6.294, 10.535, 5.392], [8.548, 3.43, 5.797], [8.148, 0.596, 1.793], [8.573, 7.847, 5.246], [4.556, 1.259, 2.938], [2.997, 1.852, 0.867], [5.53, 8.444, 9.084], [1.527, 5.665, 10.497], [6.457, 4.298, 10.077], [7.039, 9.87, 7.717], [5.371, 2.946, 4.776], [7.413, 9.361, 0.999], [6.138, 7.691, 2.634], [8.306, 7.977, 8.996], [7.461, 1.314, 6.913], [4.231, 6.278, 10.474], [6.761, 6.94, 0.171], [10.061, 2.274, 1.772], [6.624, 7.224, 7.11], [0.972, 2.757, 6.739], [4.418, 9.527, 6.437], [8.433, 2.952, 0.098], [10.609, 9.194, 4.234], [10.055, 6.41, 10.418], [1.099, 1.136, 2.487], [6.277, 3.758, 7.12], [2.579, 7.865, 0.259], [0.108, 7.059, 2.721], [7.019, 5.358, 4.897], [8.132, 9.751, 3.53], [1.005, 11.024, 0.12], [2.829, 2.009, 4.831], [0.71, 2.912, 0.344], [6.713, 1.674, 9.662], [5.473, 4.837, 1.566], [2.283, 4.942, 7.305], [1.508, 5.591, 4.839], [0.397, 7.201, 8.613], [2.143, 3.073, 9.068], [5.271, 0.683, 0.406], [3.15, 10.603, 1.555], [7.905, 3.398, 3.193], [10.501, 9.498, 9.87], [9.682, 5.167, 4.157], [4.707, 11.038, 9.0], [3.163, 6.197, 1.944], [0.741, 9.402, 7.228], [8.395, 3.211, 8.513], [0.729, 3.979, 2.812], [3.062, 8.718, 8.859], [10.112, 1.041, 10.016], [4.007, 8.638, 3.263], [4.155, 2.305, 9.672]], "Si": [[1.241, 3.889, 7.85], [0.514, 2.635, 2.047], [4.12, 2.466, 3.958], [8.43, 10.135, 1.995], [7.463, 3.107, 9.841], [3.943, 4.732, 1.965], [9.079, 9.281, 4.772], [8.36, 4.334, 4.44], [6.348, 8.169, 1.078], [5.272, 1.062, 9.927], [0.049, 10.929, 9.892], [10.98, 8.636, 2.75], [4.087, 0.874, 1.46], [7.456, 10.881, 6.506], [2.791, 6.168, 0.282], [2.645, 5.857, 5.936], [1.489, 10.918, 1.623], [0.213, 5.9, 9.605], [6.968, 8.299, 8.247], [7.653, 2.93, 7.057], [2.178, 1.743, 6.257]]}}, "run_times": ["melt and quench on the learned potential PET-MAD-S 1.6 (with VASP's single points, to correct its pressure), 6 runs (103 atoms): 4,084 to 7,631 s each on 4 vCPUs (AMD EPYC, Intel Xeon).", "r²SCAN+rVV10 relaxation in VASP, 6 runs (103 atoms): 246 to 822 s each on 16 vCPUs (AMD EPYC, Intel Xeon).", "r²SCAN response to a field in VASP, 4 runs (103 atoms): 1,261 to 1,717 s each on 16 vCPUs (AMD EPYC).", "r²SCAN+rVV10 force constants in VASP, 4 runs (103 atoms): 401 to 681 s each on 16 vCPUs (AMD EPYC, Intel Xeon).", "r²SCAN+rVV10 elastic constants in VASP, 6 runs (103 atoms): 692 to 1,463 s each on 16 vCPUs (AMD EPYC, Intel Xeon).", "HSE06 levels in VASP, 4 runs (103 atoms): 130 to 157 s each on 16 vCPUs (AMD EPYC, Intel Xeon).", "r²SCAN optical spectrum in VASP, 4 runs (103 atoms): 438 to 740 s each on 16 vCPUs (AMD EPYC).", "r²SCAN response to a field in VASP (again, by damped steps, as the Born charges had missed their sum rule) (103 atoms): 1,756 s on 16 vCPUs (AMD EPYC)."]}